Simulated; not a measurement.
{"formula": "MgTiO3", "space_group": "Pnma", "property": "relaxed structure and formation energy", "method": {"name": "r²SCAN", "program": "dft", "known_error": "On oxides and halides in our tests, it missed measured formation enthalpies by 0.07 eV per atom and volumes by 1% on average. Its competing phases and elements may have used any of our builds. Put on one zero, their energies agreed within 0.13 meV per atom in nine of ten, but about one magnetic run in fifty ended in another state."}, "notes": ["A learned potential took the relaxation's first steps, and DFT finished it. No distortion of lower symmetry was looked for, except any that an order of spins or orbitals brings, so the crystal may be unstable against one.", "The hull is built from a list of measured and predicted phases of these elements, in the same method. Most of those were relaxed by a learned potential and then loosely by DFT, which in a few left the potential's cell as it was.", "In our tests the cohesive energies of 22 transition metals missed by 0.4 eV per atom on average, and a compound carries its elements' errors in proportion.", "A label such as O1 counts that element's sites, in the structure's order.", "The formation energy is relative to hcp Mg, ω-Ti (lower in r²SCAN than its usual form) and O₂ molecules.", "The relaxed crystal is itself among the listed phases, one from the Materials Project.", "The gap in r²SCAN is typically 20 to 30% too narrow, by our tests."], "structure": {"cell": {"a": 5.272, "b": 7.402, "c": 5.039}, "sites": [["Mg", "4c", 0.0586, 0.25, 0.4874], ["Ti", "4a", 0, 0, 0], ["O", "4c", 0.4437, 0.25, 0.6256], ["O", "8d", 0.1887, 0.5663, 0.6837]], "relaxed_in": "r²SCAN", "before_relaxation": {"source": "a calculated one from the Alexandria database", "space_group": "Pnma", "cell": {"a": 5.319, "b": 7.473, "c": 5.094}, "sites": [["Mg", "4c", 0.0579, 0.25, 0.4882], ["Ti", "4a", 0, 0, 0], ["O", "4c", 0.444, 0.25, 0.6246], ["O", "8d", 0.1886, 0.566, 0.6838]]}}, "values": {"formation_energy_eV_per_atom": -3.159, "energy_above_hull_meV_per_atom": 81, "cohesive_energy_eV_per_atom": 6.14, "band_gap_eV": 2.87, "gap_is_direct": true, "least_direct_gap_eV": 2.87, "density_g_per_cm3": 4.06, "volume_Å3_per_atom": 9.83, "magnetic_order": "none", "dimensions_of_bonding": 3, "is_polar": false, "nearest_neighbours_Å": {"Ti–O": 1.94, "Mg–O": 2.04}, "neighbours": {"Mg": "8 O (4 at 2.04 to 2.15 and 4 at 2.44 to 2.63 Å) [1 more O at 3.15 Å]", "Ti": "6 O (2 at 1.94, 2 at 1.95 and 2 at 1.98 Å) [TiO₆ octahedron]", "O1": "2 Ti at 1.98 Å and 2 Mg at 2.04 and 2.15 Å", "O2": "2 Ti at 1.94 and 1.95 Å and 3 Mg (1 at 2.07, 1 at 2.44 and 1 at 2.63 Å)"}, "shortest_distances_of_other_pairs_Å": {"Mg–Ti": 2.97, "Mg–Mg": 3.56, "Ti–Ti": 3.65}, "lowest_mixture_of_other_formulas": [{"formula": "MgTi2O5", "space_group": "Cmcm", "share_of_atoms": 0.533, "formation_energy_eV_per_atom": -3.275, "structure_is_from": "the Materials Project"}, {"formula": "Mg2TiO4", "space_group": "P4_122", "share_of_atoms": 0.467, "formation_energy_eV_per_atom": -3.159, "structure_is_from": "the Materials Project"}], "energy_above_that_mixture_meV_per_atom": 61}, "measured": ["Measured on MgTiO3 (R-3): band gap 3.7 eV (298 K).", "Measured on MgTiO3 (geikielite, R-3): band gap 3.7 eV.", "Measured on MgTiO3 (R-3): density 3.85 g/cm³.", "Measured on MgTiO3 (geikielite, R-3): density 3.976 g/cm³ (single crystal, natural mineral, may contain a little Fe, specific gravity).", "Measured on MgTiO3 (R-3): density 4 g/cm³.", "Measured on MgTiO3 (geikielite, rhombohedral, R-3): formation enthalpy -1573 kJ/mol, or -3.2601 eV/atom (298 K).", "Measured on MgTiO3 (geikielite, rhombohedral, R-3): formation enthalpy -1573 kJ/mol (298 K).", "Measured on MgTiO3 (R-3): formation enthalpy -1570 kJ/mol (298 K, Kubaschewski's thermochemical tables).", "Measured on MgTiO3 (R-3): volume 10.26 Å³/atom (diffraction).", "Measured on MgTiO3 (R-3): volume 10.25 Å³/atom (diffraction)."], "notes_on_the_results": {"notes": ["Through its 8 O, Mg shares faces with 2 Ti, edges with 4 Mg and 4 Ti, and corners with 6 Mg and 2 Ti. Through its 6 O, Ti shares faces with 2 Mg, edges with 4 Mg, and corners with 2 Mg and 6 Ti (Ti–O–Ti 139°).", "The crystal lies 81 meV per atom above another structure of this formula, a measured one (COD 9003758) in space group R-3. That structure has a formation energy of −3.241 eV per atom and 10.2 Å³ per atom, and is listed with 10 atoms in its primitive cell. On its own mesh of k-points, that structure's gap is 4.1 eV in r²SCAN.", "No moments survive from a start with parallel spins.", "The band gap is direct, at Γ."]}, "run_times": {"relaxation_and_ground_state": ["The learned potential PET-MAD, first guess at the structure, which DFT may not use (20 atoms): 13 s on 4 vCPUs (AMD EPYC).", "r²SCAN single point, 2 runs (20 atoms): 16 s (200 k-points) and 18 s (75 k-points, spin-polarised) on 4 vCPUs (AMD EPYC).", "r²SCAN relaxation (20 atoms, 75 k-points, 5 steps): 9 s on 16 vCPUs (AMD EPYC).", "r²SCAN single point with band energies (20 atoms, 75 k-points, bands at 90 k-points): 9 s on 16 vCPUs (AMD EPYC).", "r²SCAN single point with band energies (20 atoms, 75 k-points, bands at 22 k-points): 15 s on 4 vCPUs (AMD EPYC).", "Together these used 8.9 vCPU-minutes."]}}